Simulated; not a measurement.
{"series": "the step X–H + NH₃ → X–NH₂ + H₂ (X is the site's own atom), at the dangling bonds in a stack of SiO₂ on Si(001)", "what_changes": "the site", "about": "These values are gathered from the members' own records, and the series may have further members that aren't given here. A pair of members is compared in the methods that have both. The methods disagree on it if two put it in opposite orders, each by more than any stated margin, and it's otherwise too close to tell if one is within that margin. Signs are counted likewise. A percentage is null where the mean size is within the margin. Agreement between methods doesn't show that they're right.", "quantities": [{"quantity": "the barrier from the start, in eV", "methods_and_checks": ["Plane-wave PAW DFT, with waves that fade out about a cutoff of 510 eV and end at 561, the one k-point (¼, ¼, ¼) and 0.01 eV of Gaussian smearing. A learned potential proposed each route, and r²SCAN and HSE06 each relaxed its ends and its elastic band, unless a member's note says otherwise. The other hybrids are single points on HSE06's path, and the other functionals on r²SCAN's. Each member has its own lowest route, so the partner atoms can differ, as well as what the series changes. A route has a start and an end. Each is this route's own local minimum, with the reactants or the products side by side, and their lowest form can lie well under it. Against 10 measured activation energies of H₂'s reaction with dangling bonds and of the H's loss, with zero-point terms, HSE06 was 0.35 eV off on average (16% of their size). That missed our marks, but beat predicting no change between like cases. The others' mean misses were: HISS 0.36 eV (17%), r²SCAN 0.39 eV (18%). At the Si and Ge of a channel, its barriers counted from H₂ in the gas were on average 0.33 eV too low (21%), and its energies to free an H atom 0.48 eV too high (18%). Some of the measured barriers count from H₂ dissolved in the oxide, which could move that first error by 0.1 eV (6%) either way. Those are all in Si, SiGe, SiC or SiO₂, and no other material's, passivant's or step's energy was checked."], "members": [{"member": "a dangling bond on Si, backed by three Si (a model of the Pb1 centre), at H136, 0.6 Å into the Si from interface 2, Si(001) under SiO₂", "note": "In HSE06 and r²SCAN the program warned that an end may lie above its minimum, which would make the barrier from it too low. In HSE06 the path passes a well of at least 0.38 eV, so it is more than one step, and only one of its tops was climbed. In HSE06 the path dips at least 0.38 eV under its start on that side of the top, so the barrier from that dip is higher. In r²SCAN the path passes a well of at least 0.36 eV, so it is more than one step, and only one of its tops was climbed. In r²SCAN the path dips at least 0.36 eV under its start on that side of the top, so the barrier from that dip is higher.", "HSE06": 0.79, "HISS": 0.97, "r²SCAN": 0.82, "r²SCAN+rVV10": 0.83, "RPBE": 0.64}, {"member": "a dangling bond on Si, backed by two Si and one O, at H133, 1.2 Å into the Si from interface 1, Si(001) under SiO₂", "HSE06": 0.85, "HISS": 0.93, "r²SCAN": 0.82, "r²SCAN+rVV10": 0.81, "RPBE": 1.01}], "agreement": {"margin": 0.05, "all methods": {"on_each_member's_sign": {"agree": 2, "disagree": 0}, "on_each_pair's_order": {"agree": 0, "disagree": 0, "too_close_to_tell": 1}}, "HISS against HSE06": {"on_each_member's_sign": {"agree": 2, "disagree": 0}, "on_each_pair's_order": {"agree": 0, "disagree": 0, "too_close_to_tell": 1}, "mean_difference": 0.13, "mean_absolute_difference_as_percent_of_the_mean_size": 15.9, "mean_absolute_difference_in_changes_between_members_as_percent_of_their_mean_size": 166.7}, "r²SCAN against HSE06": {"on_each_member's_sign": {"agree": 2, "disagree": 0}, "on_each_pair's_order": {"agree": 0, "disagree": 0, "too_close_to_tell": 1}, "mean_difference": 0.0, "mean_absolute_difference_as_percent_of_the_mean_size": 3.7, "mean_absolute_difference_in_changes_between_members_as_percent_of_their_mean_size": 100.0}, "r²SCAN+rVV10 against HSE06": {"on_each_member's_sign": {"agree": 2, "disagree": 0}, "on_each_pair's_order": {"agree": 0, "disagree": 0, "too_close_to_tell": 1}, "mean_difference": 0.0, "mean_absolute_difference_as_percent_of_the_mean_size": 4.9, "mean_absolute_difference_in_changes_between_members_as_percent_of_their_mean_size": 133.3}, "RPBE against HSE06": {"on_each_member's_sign": {"agree": 2, "disagree": 0}, "on_each_pair's_order": {"agree": 1, "disagree": 0}, "mean_difference": 0.005, "mean_absolute_difference_as_percent_of_the_mean_size": 18.9, "mean_absolute_difference_in_changes_between_members_as_percent_of_their_mean_size": 516.7}}}, {"quantity": "the reverse barrier, in eV", "methods_and_checks": ["Plane-wave PAW DFT, with waves that fade out about a cutoff of 510 eV and end at 561, the one k-point (¼, ¼, ¼) and 0.01 eV of Gaussian smearing. A learned potential proposed each route, and r²SCAN and HSE06 each relaxed its ends and its elastic band, unless a member's note says otherwise. The other hybrids are single points on HSE06's path, and the other functionals on r²SCAN's. Each member has its own lowest route, so the partner atoms can differ, as well as what the series changes. A route has a start and an end. Each is this route's own local minimum, with the reactants or the products side by side, and their lowest form can lie well under it. Against 10 measured activation energies of H₂'s reaction with dangling bonds and of the H's loss, with zero-point terms, HSE06 was 0.35 eV off on average (16% of their size). That missed our marks, but beat predicting no change between like cases. The others' mean misses were: HISS 0.36 eV (17%), r²SCAN 0.39 eV (18%). At the Si and Ge of a channel, its barriers counted from H₂ in the gas were on average 0.33 eV too low (21%), and its energies to free an H atom 0.48 eV too high (18%). Some of the measured barriers count from H₂ dissolved in the oxide, which could move that first error by 0.1 eV (6%) either way. Those are all in Si, SiGe, SiC or SiO₂, and no other material's, passivant's or step's energy was checked."], "members": [{"member": "a dangling bond on Si, backed by three Si (a model of the Pb1 centre), at H136, 0.6 Å into the Si from interface 2, Si(001) under SiO₂", "note": "In HSE06 and r²SCAN the program warned that an end may lie above its minimum, which would make the barrier from it too low. In HSE06 the path passes a well of at least 0.38 eV, so it is more than one step, and only one of its tops was climbed. In HSE06 the path dips at least 0.38 eV under its start on that side of the top, so the barrier from that dip is higher. In r²SCAN the path passes a well of at least 0.36 eV, so it is more than one step, and only one of its tops was climbed. In r²SCAN the path dips at least 0.36 eV under its start on that side of the top, so the barrier from that dip is higher.", "HSE06": 1.52, "HISS": 1.73, "r²SCAN": 1.56, "r²SCAN+rVV10": 1.54, "RPBE": 1.44}, {"member": "a dangling bond on Si, backed by two Si and one O, at H133, 1.2 Å into the Si from interface 1, Si(001) under SiO₂", "HSE06": 0.9, "HISS": 1.05, "r²SCAN": 0.94, "r²SCAN+rVV10": 0.95, "RPBE": 0.83}], "agreement": {"margin": 0.05, "all methods": {"on_each_member's_sign": {"agree": 2, "disagree": 0}, "on_each_pair's_order": {"agree": 1, "disagree": 0}}, "HISS against HSE06": {"on_each_member's_sign": {"agree": 2, "disagree": 0}, "on_each_pair's_order": {"agree": 1, "disagree": 0}, "mean_difference": 0.18, "mean_absolute_difference_as_percent_of_the_mean_size": 14.9, "mean_absolute_difference_in_changes_between_members_as_percent_of_their_mean_size": 9.7}, "r²SCAN against HSE06": {"on_each_member's_sign": {"agree": 2, "disagree": 0}, "on_each_pair's_order": {"agree": 1, "disagree": 0}, "mean_difference": 0.04, "mean_absolute_difference_as_percent_of_the_mean_size": 3.3, "mean_absolute_difference_in_changes_between_members_as_percent_of_their_mean_size": 0.0}, "r²SCAN+rVV10 against HSE06": {"on_each_member's_sign": {"agree": 2, "disagree": 0}, "on_each_pair's_order": {"agree": 1, "disagree": 0}, "mean_difference": 0.035, "mean_absolute_difference_as_percent_of_the_mean_size": 2.9, "mean_absolute_difference_in_changes_between_members_as_percent_of_their_mean_size": 4.8}, "RPBE against HSE06": {"on_each_member's_sign": {"agree": 2, "disagree": 0}, "on_each_pair's_order": {"agree": 1, "disagree": 0}, "mean_difference": -0.075, "mean_absolute_difference_as_percent_of_the_mean_size": 6.2, "mean_absolute_difference_in_changes_between_members_as_percent_of_their_mean_size": 1.6}}}, {"quantity": "the reaction energy, in eV", "methods_and_checks": ["Plane-wave PAW DFT, with waves that fade out about a cutoff of 510 eV and end at 561, the one k-point (¼, ¼, ¼) and 0.01 eV of Gaussian smearing. A learned potential proposed each route, and r²SCAN and HSE06 each relaxed its ends and its elastic band, unless a member's note says otherwise. The other hybrids are single points on HSE06's path, and the other functionals on r²SCAN's. Each member has its own lowest route, so the partner atoms can differ, as well as what the series changes. A route has a start and an end. Each is this route's own local minimum, with the reactants or the products side by side, and their lowest form can lie well under it. Against 10 measured activation energies of H₂'s reaction with dangling bonds and of the H's loss, with zero-point terms, HSE06 was 0.35 eV off on average (16% of their size). That missed our marks, but beat predicting no change between like cases. The others' mean misses were: HISS 0.36 eV (17%), r²SCAN 0.39 eV (18%). At the Si and Ge of a channel, its barriers counted from H₂ in the gas were on average 0.33 eV too low (21%), and its energies to free an H atom 0.48 eV too high (18%). Some of the measured barriers count from H₂ dissolved in the oxide, which could move that first error by 0.1 eV (6%) either way. Those are all in Si, SiGe, SiC or SiO₂, and no other material's, passivant's or step's energy was checked."], "members": [{"member": "a dangling bond on Si, backed by three Si (a model of the Pb1 centre), at H136, 0.6 Å into the Si from interface 2, Si(001) under SiO₂", "note": "In HSE06 and r²SCAN the program warned that an end may lie above its minimum, which would make the barrier from it too low. In HSE06 the path passes a well of at least 0.38 eV, so it is more than one step, and only one of its tops was climbed. In HSE06 the path dips at least 0.38 eV under its start on that side of the top, so the barrier from that dip is higher. In r²SCAN the path passes a well of at least 0.36 eV, so it is more than one step, and only one of its tops was climbed. In r²SCAN the path dips at least 0.36 eV under its start on that side of the top, so the barrier from that dip is higher.", "HSE06": -0.73, "HISS": -0.76, "r²SCAN": -0.73, "r²SCAN+rVV10": -0.71, "RPBE": -0.8}, {"member": "a dangling bond on Si, backed by two Si and one O, at H133, 1.2 Å into the Si from interface 1, Si(001) under SiO₂", "HSE06": -0.06, "HISS": -0.12, "r²SCAN": -0.12, "r²SCAN+rVV10": -0.14, "RPBE": 0.18}], "agreement": {"margin": 0.05, "all methods": {"on_each_member's_sign": {"agree": 1, "disagree": 1}, "on_each_pair's_order": {"agree": 1, "disagree": 0}}, "HISS against HSE06": {"on_each_member's_sign": {"agree": 2, "disagree": 0}, "on_each_pair's_order": {"agree": 1, "disagree": 0}, "mean_difference": -0.045, "mean_absolute_difference_as_percent_of_the_mean_size": 11.4, "mean_absolute_difference_in_changes_between_members_as_percent_of_their_mean_size": 4.5}, "r²SCAN against HSE06": {"on_each_member's_sign": {"agree": 2, "disagree": 0}, "on_each_pair's_order": {"agree": 1, "disagree": 0}, "mean_difference": -0.03, "mean_absolute_difference_as_percent_of_the_mean_size": 7.6, "mean_absolute_difference_in_changes_between_members_as_percent_of_their_mean_size": 9.0}, "r²SCAN+rVV10 against HSE06": {"on_each_member's_sign": {"agree": 2, "disagree": 0}, "on_each_pair's_order": {"agree": 1, "disagree": 0}, "mean_difference": -0.03, "mean_absolute_difference_as_percent_of_the_mean_size": 12.7, "mean_absolute_difference_in_changes_between_members_as_percent_of_their_mean_size": 14.9}, "RPBE against HSE06": {"on_each_member's_sign": {"agree": 1, "disagree": 1}, "on_each_pair's_order": {"agree": 1, "disagree": 0}, "mean_difference": 0.085, "mean_absolute_difference_as_percent_of_the_mean_size": 39.2, "mean_absolute_difference_in_changes_between_members_as_percent_of_their_mean_size": 46.3}}}, {"quantity": "the top's height over the separated reactants, with the site neutral, any molecule in the gas and any carrier at the band edge of Si, in eV", "methods_and_checks": ["Plane-wave PAW DFT, with waves that fade out about a cutoff of 510 eV and end at 561, the one k-point (¼, ¼, ¼) and 0.01 eV of Gaussian smearing. A learned potential proposed each route, and r²SCAN and HSE06 each relaxed its ends and its elastic band, unless a member's note says otherwise. The other hybrids are single points on HSE06's path, and the other functionals on r²SCAN's. Each member has its own lowest route, so the partner atoms can differ, as well as what the series changes. A route has a start and an end. Each is this route's own local minimum, with the reactants or the products side by side, and their lowest form can lie well under it. Against 10 measured activation energies of H₂'s reaction with dangling bonds and of the H's loss, with zero-point terms, HSE06 was 0.35 eV off on average (16% of their size). That missed our marks, but beat predicting no change between like cases. The others' mean misses were: HISS 0.36 eV (17%), r²SCAN 0.39 eV (18%). At the Si and Ge of a channel, its barriers counted from H₂ in the gas were on average 0.33 eV too low (21%), and its energies to free an H atom 0.48 eV too high (18%). Some of the measured barriers count from H₂ dissolved in the oxide, which could move that first error by 0.1 eV (6%) either way. Those are all in Si, SiGe, SiC or SiO₂, and no other material's, passivant's or step's energy was checked."], "members": [{"member": "a dangling bond on Si, backed by three Si (a model of the Pb1 centre), at H136, 0.6 Å into the Si from interface 2, Si(001) under SiO₂", "note": "In HSE06 and r²SCAN the program warned that an end may lie above its minimum, which would make the barrier from it too low. In HSE06 the path passes a well of at least 0.38 eV, so it is more than one step, and only one of its tops was climbed. In HSE06 the path dips at least 0.38 eV under its start on that side of the top, so the barrier from that dip is higher. In r²SCAN the path passes a well of at least 0.36 eV, so it is more than one step, and only one of its tops was climbed. In r²SCAN the path dips at least 0.36 eV under its start on that side of the top, so the barrier from that dip is higher.", "HSE06": 1.97, "HISS": 2.07, "r²SCAN": 1.74, "r²SCAN+rVV10": 1.48, "RPBE": 2.4}, {"member": "a dangling bond on Si, backed by two Si and one O, at H133, 1.2 Å into the Si from interface 1, Si(001) under SiO₂", "HSE06": 0.82, "HISS": 0.87, "r²SCAN": 0.61, "r²SCAN+rVV10": 0.37, "RPBE": 1.27}], "agreement": {"margin": 0.05, "all methods": {"on_each_member's_sign": {"agree": 2, "disagree": 0}, "on_each_pair's_order": {"agree": 1, "disagree": 0}}, "HISS against HSE06": {"on_each_member's_sign": {"agree": 2, "disagree": 0}, "on_each_pair's_order": {"agree": 1, "disagree": 0}, "mean_difference": 0.075, "mean_absolute_difference_as_percent_of_the_mean_size": 5.4, "mean_absolute_difference_in_changes_between_members_as_percent_of_their_mean_size": 4.3}, "r²SCAN against HSE06": {"on_each_member's_sign": {"agree": 2, "disagree": 0}, "on_each_pair's_order": {"agree": 1, "disagree": 0}, "mean_difference": -0.22, "mean_absolute_difference_as_percent_of_the_mean_size": 15.8, "mean_absolute_difference_in_changes_between_members_as_percent_of_their_mean_size": 1.7}, "r²SCAN+rVV10 against HSE06": {"on_each_member's_sign": {"agree": 2, "disagree": 0}, "on_each_pair's_order": {"agree": 1, "disagree": 0}, "mean_difference": -0.47, "mean_absolute_difference_as_percent_of_the_mean_size": 33.7, "mean_absolute_difference_in_changes_between_members_as_percent_of_their_mean_size": 3.5}, "RPBE against HSE06": {"on_each_member's_sign": {"agree": 2, "disagree": 0}, "on_each_pair's_order": {"agree": 1, "disagree": 0}, "mean_difference": 0.44, "mean_absolute_difference_as_percent_of_the_mean_size": 31.5, "mean_absolute_difference_in_changes_between_members_as_percent_of_their_mean_size": 1.7}}}]}